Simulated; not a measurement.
{"material": "Au(001) on HfC(001) (rock salt structure)", "family": "metal films on conducting carbides and nitrides", "design": {"metal": "Au(001)", "substrate": "HfC(001)"}, "interface": "Au(001) on HfC(001) (rock salt structure)", "metal_structure": "fcc", "model": "A clean film on a clean face, at 0 K. It is strained to a common cell with at least six of its atoms to a layer, and never to a smaller one or a multiple of that, even where the two lattices match, so it usually meets the face at many different sites. The work of adhesion is the work to part them, or twice the metal's surface energy if that is less. The contact angle follows from it by the Young–Dupré equation.", "method": "r²SCAN+rVV10 with PAW at 450 eV, in the DFT code. The learned potential PET-MAD searched for the face's reconstruction and the film's placing, and DFT relaxed the lowest that it found, with the ceramic's lower half held and the film's outer layers rigid. There is no dipole correction. Each material's crystal and surface energy, and an insulator's band edges, were calculated once beforehand, and aren't among this design's timed runs.", "check_against_measurements": {"summary": "The work of adhesion was compared with published wetting, mostly read at second hand (Samsonov 1980, Xiao 1996, Nicholas 1998, Frage 2002, and others). Nearly all is of liquid drops, whose works were divided by 0.78, the median ratio of the liquids' measured tensions to the calculated surface energies. Only six pairs on these crystals were scored, too few for a verdict. Changes between Ag, Cu, Co and Ni on TiN were 0.89 J/m² off, against 1.68 for predicting none. The one change of substrate was 2.7 J/m² off, against a single doubtful angle for Co on ZrN, so the least change is supported only for a change of metal. On TiN and TiC, Ag, Cu, Co and Sn came out 0.5 to 1.2 J/m² too high. Pairs that reacted in the laboratory or were disputed were left out, though some are allowed here, such as Co on TiC. The angle was not scored, and the height is unchecked. Those six are all on the rock salt structure. Two that were found later, Cu on Mo₂C and Ag on Ti₂SnC, were missed by 0.1 and 0.2 J/m². The second was calculated to wet fully, so its value is just twice silver's surface energy. The other structures are unchecked, as are films of Sb, Bi and compounds.", "properties": {"work of adhesion": {"bar": "missed, with an error in a change of 1.30 J/m² where at most 0.45 was allowed, on 4 independent changes where 8 were needed", "least_change_taken_as_resolved": "1.5 J/m²"}}}, "work_of_adhesion_J_per_m2": 1.95, "work_to_part_J_per_m2": 1.95, "work_to_part_before_sides_relax_J_per_m2": 2.19, "work_to_part_by_PET_MAD_J_per_m2": 1.28, "given_back_as_sides_relax_J_per_m2": {"film": 0.22, "ceramic": 0.02}, "contact_angle_degrees": 66, "metal_surface_energy_J_per_m2": 1.39, "ceramic_surface_energy_mean_of_both_faces_J_per_m2": 2.18, "first_layer_above_highest_ceramic_atom_angstrom": 2.39, "first_layer_to_nearest_ceramic_atom": {"Au–C": {"least_angstrom": 2.25, "mean_angstrom": 2.73, "film_atoms": 13, "film_atoms_near_the_least": 6, "near_means_within_angstrom": 0.35}, "Au–Hf": {"least_angstrom": 2.8, "mean_angstrom": 2.86, "film_atoms": 13, "film_atoms_near_the_least": 13, "near_means_within_angstrom": 0.35}}, "in_the_top_angstrom_of_a_cell_of_the_bare_face": "1 C and 1 Hf", "area_angstrom2": 107.2, "film_principal_strains": [-0.0096, -0.0096], "angle_as_laid_between_film_shortest_in_plane_bond_and_face_shortest_repeat_degrees": 37.9, "k_mesh": [3, 3, 1], "structure_relaxed_by_PET_MAD": {"cell_angstrom": [[3.274, 9.822, 0.0], [-9.822, 3.274, 0.0], [0.0, 0.0, 26.766]], "elements": ["C", "C", "C", "C", "C", "C", "C", "C", "C", "C", "Hf", "Hf", "Hf", "Hf", "Hf", "Hf", "Hf", "Hf", "Hf", "Hf", "C", "C", "C", "C", "C", "C", "C", "C", "C", "C", "Hf", "Hf", "Hf", "Hf", "Hf", "Hf", "Hf", "Hf", "Hf", "Hf", "C", "C", "C", "C", "C", "C", "C", "C", "C", "C", "Hf", "Hf", "Hf", "Hf", "Hf", "Hf", "Hf", "Hf", "Hf", "Hf", "C", "C", "C", "C", "C", "C", "C", "C", "C", "C", "Hf", "Hf", "Hf", "Hf", "Hf", "Hf", "Hf", "Hf", "Hf", "Hf", "Au", "Au", "Au", "Au", "Au", "Au", "Au", "Au", "Au", "Au", "Au", "Au", "Au", "Au", "Au", "Au", "Au", "Au", "Au", "Au", "Au", "Au", "Au", "Au", "Au", "Au", "Au", "Au", "Au", "Au", "Au", "Au", "Au", "Au", "Au", "Au", "Au", "Au", "Au", "Au", "Au", "Au", "Au", "Au", "Au", "Au", "Au", "Au", "Au", "Au", "Au", "Au"], "positions_angstrom": [[-4.911, 4.911, 5.5], [-4.911, 8.185, 5.5], [-4.911, 11.459, 5.5], [-1.637, 4.911, 5.5], [-1.637, 8.185, 5.5], [-1.637, 11.459, 5.5], [-8.185, 4.911, 5.5], [1.637, 4.911, 5.5], [1.637, 8.185, 5.5], [-1.637, 1.636, 5.5], [-6.548, 3.274, 5.581], [-6.548, 6.548, 5.581], [-6.548, 9.822, 5.581], [-3.274, 3.274, 5.581], [-3.274, 6.548, 5.581], [-3.274, 9.822, 5.581], [-0.0, 0.0, 5.581], [0.0, 3.274, 5.581], [0.0, 6.548, 5.581], [-0.0, 9.822, 5.581], [-6.548, 3.274, 7.819], [-6.548, 6.548, 7.819], [-6.548, 9.822, 7.819], [-3.274, 3.274, 7.819], [-3.274, 6.548, 7.819], [-3.274, 9.822, 7.819], [0.0, 0.0, 7.819], [0.0, 3.274, 7.819], [0.0, 6.548, 7.819], [0.0, 9.822, 7.819], [-4.911, 4.911, 7.819], [-4.911, 8.185, 7.819], [-4.911, 11.459, 7.819], [-1.637, 4.911, 7.819], [-1.637, 8.185, 7.819], [-4.911, 1.637, 7.819], [-8.185, 4.911, 7.819], [1.637, 4.911, 7.819], [1.637, 8.185, 7.819], [-1.637, 1.637, 7.819], [-4.914, 4.907, 10.139], [-4.914, 8.18, 10.135], [-4.913, 11.461, 10.141], [-1.634, 4.906, 10.143], [-1.633, 8.186, 10.134], [-4.907, 1.637, 10.14], [-8.18, 4.908, 10.182], [1.642, 4.902, 10.151], [1.634, 8.191, 10.151], [-1.641, 1.637, 10.182], [-6.551, 3.269, 10.12], [-6.538, 6.552, 10.117], [-6.542, 9.817, 10.104], [-3.267, 3.281, 10.12], [-3.27, 6.56, 10.094], [-3.275, 9.813, 10.095], [-0.002, 0.0, 10.14], [0.007, 3.277, 10.14], [-0.002, 6.555, 10.105], [-0.006, 9.821, 10.121], [-6.545, 3.254, 12.446], [-6.524, 6.539, 12.476], [-6.545, 9.813, 12.411], [-3.276, 3.292, 12.451], [-3.268, 6.555, 12.384], [-3.279, 9.814, 12.383], [-0.006, -0.002, 12.431], [0.009, 3.275, 12.43], [-0.0, 6.558, 12.413], [-0.022, 9.83, 12.471], [-4.9, 4.928, 12.354], [-4.891, 8.207, 12.408], [-4.9, 11.429, 12.384], [-1.642, 4.942, 12.387], [-1.656, 8.162, 12.401], [-4.918, 1.62, 12.354], [-8.173, 4.913, 12.433], [-8.174, 8.222, 12.39], [1.632, 8.156, 12.388], [-1.642, 1.639, 12.434], [-4.007, 18.506, 15.068], [-6.671, 12.712, 14.618], [-8.997, 10.881, 15.065], [-6.397, 16.756, 14.616], [-8.454, 14.858, 15.24], [-10.64, 13.165, 14.676], [-13.066, 11.446, 14.927], [-8.018, 19.086, 15.036], [-10.115, 17.033, 14.657], [-12.822, 15.716, 14.634], [-5.025, 10.357, 15.027], [-12.177, 19.516, 14.716], [-4.612, 14.628, 15.238], [-5.175, 8.422, 17.124], [-4.71, 12.423, 17.072], [-6.986, 10.748, 17.092], [-4.193, 16.541, 17.148], [-6.518, 14.713, 17.202], [-8.815, 12.889, 17.121], [-11.109, 11.213, 17.117], [-6.025, 18.687, 17.097], [-8.299, 17.023, 17.074], [-10.574, 15.246, 17.04], [-12.69, 13.535, 16.874], [-10.139, 19.194, 16.915], [-12.252, 17.458, 16.997], [-3.983, 18.497, 19.216], [-6.753, 12.705, 19.216], [-9.02, 10.942, 19.216], [-6.249, 16.734, 19.216], [-8.516, 14.972, 19.216], [-10.783, 13.208, 19.216], [-13.049, 11.446, 19.216], [-8.012, 19.001, 19.216], [-10.279, 17.238, 19.216], [-12.546, 15.475, 19.216], [-4.99, 10.438, 19.216], [-12.042, 19.505, 19.216], [-4.486, 14.468, 19.216], [-5.242, 8.423, 21.266], [-4.738, 12.453, 21.266], [-7.005, 10.69, 21.266], [-4.234, 16.483, 21.266], [-6.501, 14.72, 21.266], [-8.768, 12.957, 21.266], [-11.034, 11.194, 21.266], [-5.998, 18.749, 21.266], [-8.264, 16.986, 21.266], [-10.531, 15.223, 21.266], [-12.798, 13.46, 21.266], [-10.027, 19.253, 21.266], [-12.294, 17.49, 21.266]]}, "structure_relaxed_by_DFT": {"cell_angstrom": [[3.274, 9.822, 0.0], [-9.822, 3.274, 0.0], [0.0, 0.0, 26.766]], "elements": ["C", "C", "C", "C", "C", "C", "C", "C", "C", "C", "Hf", "Hf", "Hf", "Hf", "Hf", "Hf", "Hf", "Hf", "Hf", "Hf", "C", "C", "C", "C", "C", "C", "C", "C", "C", "C", "Hf", "Hf", "Hf", "Hf", "Hf", "Hf", "Hf", "Hf", "Hf", "Hf", "C", "C", "C", "C", "C", "C", "C", "C", "C", "C", "Hf", "Hf", "Hf", "Hf", "Hf", "Hf", "Hf", "Hf", "Hf", "Hf", "C", "C", "C", "C", "C", "C", "C", "C", "C", "C", "Hf", "Hf", "Hf", "Hf", "Hf", "Hf", "Hf", "Hf", "Hf", "Hf", "Au", "Au", "Au", "Au", "Au", "Au", "Au", "Au", "Au", "Au", "Au", "Au", "Au", "Au", "Au", "Au", "Au", "Au", "Au", "Au", "Au", "Au", "Au", "Au", "Au", "Au", "Au", "Au", "Au", "Au", "Au", "Au", "Au", "Au", "Au", "Au", "Au", "Au", "Au", "Au", "Au", "Au", "Au", "Au", "Au", "Au", "Au", "Au", "Au", "Au", "Au", "Au"], "positions_angstrom": [[-4.911, 4.911, 5.5], [-4.911, 8.185, 5.5], [-4.911, 11.459, 5.5], [-1.637, 4.911, 5.5], [-1.637, 8.185, 5.5], [-1.637, 11.459, 5.5], [-8.185, 4.911, 5.5], [1.637, 4.911, 5.5], [1.637, 8.185, 5.5], [-1.637, 1.636, 5.5], [-6.548, 3.274, 5.581], [-6.548, 6.548, 5.581], [-6.548, 9.822, 5.581], [-3.274, 3.274, 5.581], [-3.274, 6.548, 5.581], [-3.274, 9.822, 5.581], [0.0, 0.0, 5.581], [0.0, 3.274, 5.581], [0.0, 6.548, 5.581], [0.0, 9.822, 5.581], [-6.548, 3.274, 7.819], [-6.548, 6.548, 7.819], [-6.548, 9.822, 7.819], [-3.274, 3.274, 7.819], [-3.274, 6.548, 7.819], [-3.274, 9.822, 7.819], [0.0, 0.0, 7.819], [0.0, 3.274, 7.819], [0.0, 6.548, 7.819], [0.0, 9.822, 7.819], [-4.911, 4.911, 7.819], [-4.911, 8.185, 7.819], [-4.911, 11.459, 7.819], [-1.637, 4.911, 7.819], [-1.637, 8.185, 7.819], [-4.911, 1.637, 7.819], [-8.185, 4.911, 7.819], [1.637, 4.911, 7.819], [1.637, 8.185, 7.819], [-1.637, 1.637, 7.819], [-4.911, 4.911, 10.126], [-4.911, 8.184, 10.126], [-4.911, 11.458, 10.125], [-1.633, 4.91, 10.128], [-1.633, 8.184, 10.126], [-4.907, 1.636, 10.126], [-8.181, 4.91, 10.154], [1.644, 4.906, 10.132], [1.634, 8.188, 10.131], [-1.638, 1.637, 10.154], [-6.545, 3.27, 10.106], [-6.541, 6.552, 10.111], [-6.543, 9.818, 10.096], [-3.273, 3.275, 10.107], [-3.272, 6.555, 10.097], [-3.271, 9.815, 10.095], [0.0, -0.005, 10.115], [0.003, 3.278, 10.117], [-0.002, 6.55, 10.097], [-0.003, 9.818, 10.108], [-6.541, 3.254, 12.432], [-6.518, 6.538, 12.458], [-6.548, 9.809, 12.404], [-3.274, 3.292, 12.434], [-3.259, 6.556, 12.393], [-3.282, 9.813, 12.389], [-0.002, -0.007, 12.431], [0.009, 3.276, 12.428], [0.007, 6.557, 12.408], [-0.022, 9.828, 12.456], [-4.907, 4.914, 12.358], [-4.905, 8.207, 12.386], [-4.895, 11.457, 12.373], [-1.647, 4.912, 12.378], [-1.632, 8.164, 12.388], [-4.907, 1.624, 12.361], [-8.183, 4.919, 12.403], [-8.191, 8.206, 12.379], [1.651, 8.163, 12.377], [-1.635, 1.625, 12.404], [-4.03, 18.557, 15.012], [-6.688, 12.667, 14.642], [-9.047, 10.891, 15.009], [-6.389, 16.776, 14.636], [-8.379, 14.853, 15.193], [-10.611, 13.198, 14.674], [-13.097, 11.424, 14.81], [-8.031, 19.091, 14.968], [-10.106, 16.96, 14.644], [-12.819, 15.747, 14.638], [-5.038, 10.343, 14.952], [-12.31, 19.528, 14.648], [-4.692, 14.589, 15.19], [-5.164, 8.423, 17.017], [-4.702, 12.398, 16.99], [-6.997, 10.761, 17.006], [-4.186, 16.547, 17.048], [-6.52, 14.721, 17.166], [-8.836, 12.884, 17.044], [-11.148, 11.208, 17.014], [-6.032, 18.681, 17.01], [-8.325, 17.046, 16.984], [-10.577, 15.25, 16.931], [-12.674, 13.534, 16.739], [-10.173, 19.196, 16.795], [-12.264, 17.47, 16.891], [-3.984, 18.499, 19.08], [-6.754, 12.707, 19.08], [-9.021, 10.944, 19.08], [-6.25, 16.736, 19.08], [-8.517, 14.973, 19.08], [-10.784, 13.21, 19.08], [-13.05, 11.447, 19.08], [-8.013, 19.003, 19.08], [-10.28, 17.24, 19.08], [-12.546, 15.477, 19.08], [-4.991, 10.44, 19.08], [-12.043, 19.507, 19.08], [-4.487, 14.47, 19.08], [-5.243, 8.425, 21.13], [-4.739, 12.455, 21.13], [-7.006, 10.692, 21.13], [-4.235, 16.484, 21.13], [-6.502, 14.721, 21.13], [-8.769, 12.958, 21.13], [-11.035, 11.196, 21.13], [-5.998, 18.751, 21.13], [-8.265, 16.988, 21.13], [-10.532, 15.225, 21.13], [-12.798, 13.462, 21.13], [-10.028, 19.255, 21.13], [-12.295, 17.492, 21.13]]}, "run_times": ["search of a film's placings with PET-MAD (132 atoms): 79 s on 16 vCPUs (AMD EPYC).", "r²SCAN+rVV10 relaxation of a slab, 5 runs (52 to 132 atoms): 103 to 722 s each on 16 vCPUs (AMD EPYC, Intel Xeon)."]}